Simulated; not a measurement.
{"formula": "Ba2GdRuO6", "space_group": "Fm-3m", "property": "Mössbauer parameters", "of": {"nucleus": "99Ru"}, "method": {"name": "r²SCAN", "program": "dft", "known_error": "In our tests its isomer shifts missed 11 measured ones by 0.06 mm/s on average, of a range of 1.9."}, "notes": ["The parameters are for atoms at rest. Velocities are for the γ ray of 89.4 keV. The coupling is eQVzz, for the excited level's tabulated quadrupole moment Q of +231 mb (Stone, IAEA, INDC(NDS)-0833, 2021).", "The hyperfine field rests on the calculated magnetic order, leaves out its orbital and dipolar parts, which can be as large, and isn't given as a value. In our tests on two oxides, with parallel spins, it was 0.9 and 2.9 times the measured one.", "The isomer shift is against Ru metal, from the density at the nucleus by a straight line that is fitted to the measured shifts of 11 sites. Four of those are complex ions, which we calculated in salts of our own choice. We haven't compared this nucleus's calculated couplings with measured ones.", "Spin–orbit coupling is left out, which can move the gradients at and beside Gd. In our tests it moved some heavy elements' by next to nothing, and Bi's in Bi₂Se₃ by over half.", "The gradients are those of the magnetic state, whose order, uneven filling of the orbitals or slight distortion can give a site a gradient or an asymmetry that the structure's symmetry forbids.", "The gradient at Ru depends on how its open d shell is filled, which spin–orbit coupling, left out here, can change. In our tests on four salts of Fe with nearly degenerate d orbitals, the splittings were mostly 1.6 to 3 times too large.", "The remaining notes are on the crystal's structure and ground state.", "r²SCAN can choose the wrong magnetic order, or give one to a crystal that really has none."], "caution": "The crystal's structure or ground state is in some doubt; see the notes after the results.", "structure": {"cell": {"a": 8.412}, "sites": [["Ba", "8c", 0.25, 0.25, 0.25], ["Gd", "4a", 0, 0, 0], ["Ru", "4b", 0.5, 0.5, 0.5], ["O", "24e", 0.2676, 0, 0]], "relaxed_in": "r²SCAN", "starting_structure": "a guess, made by putting other elements into another crystal's structure, and relaxing or resizing it with learned potentials"}, "values": {"sites": {"Ru": {"isomer_shift_mm_per_s": 0.09, "quadrupole_coupling_mm_per_s": 0.0, "Vzz_1e21_V_per_m2": 0.055, "asymmetry": 0, "Vzz_axis": "along ⟨100⟩ (towards a neighbouring O)", "contact_hyperfine_field_T": null}}}, "ground_state": {"method": "r²SCAN", "program": "dft", "energy_above_hull_meV_per_atom": 0, "magnetic_order": "antiferromagnetic"}, "notes_on_the_results": {"notes": ["At Ru the calculation gives a contact hyperfine field of size 49.1 T.", "By Löwdin's projections, Ru's d orbitals hold 5.93 electrons, and dxy + dx²−y² − (dxz + dyz)/2 − dz² is 0.00, with z along the axis of Vzz. These counts move charge from anions to cations, so they compare only between sites with like neighbours, and to about 0.03 electron. A positive imbalance makes Vzz more positive, but uneven p orbitals, which aren't counted, often outweigh it.", "The structure's symmetry would allow no gradient at Ru, but the magnetic order, or a distortion too slight to be shown, breaks that symmetry.", "The remaining notes are on the crystal's structure and ground state.", "Without a U, the gap in r²SCAN of a compound with moments on an open d shell can be several times too narrow.", "The ground state leaves out spin–orbit coupling, which is strong on Ru, and can change or remove the moments, and with them the order and any gap."]}, "run_times": {"this_property": ["r²SCAN single point with electric field gradients (20 atoms, 150 k-points, spin-polarised): 33 s on 16 vCPUs (Intel Xeon).", "r²SCAN single point (20 atoms, 150 k-points, spin-polarised): 37 s on 16 vCPUs (Intel Xeon).", "Together these used 19 vCPU-minutes."]}}